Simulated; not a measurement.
{"formula": "Cs4Y3NpSe8", "space_group": "R-3m", "property": "refractive index and optical absorption", "method": {"name": "r²SCAN+rVV10 by independent particles, moved to HSE06's gap, without excitons, local fields, phonons or spin–orbit coupling", "program": "dft", "known_error": "We have no test on magnets, and in our tests on 54 other crystals with direct gaps over 1.2 eV, it missed the refractive index measured below the gap by 3% on average."}, "notes": ["Spin–orbit coupling, which is left out, splits a partly filled f shell, and may change the gap and this spectrum markedly.", "The onsets share the error of HSE06's gap. We have no test on such magnets, and in our tests on four magnetic dioxides of actinides HSE06 missed the measured gap by 0.3 eV on average.", "The remaining notes are on the crystal's structure and ground state.", "A partly filled 5f shell has several states in r²SCAN, and a calculation can end in one that is up to 0.1 eV per atom above the lowest, with another gap and another ranking of the magnetic orders.", "The ground state's moments on neptunium are the spins alone, without the orbital moments that spin–orbit coupling brings. The real moments on neptunium, and their order, may be quite different, or they may vanish.", "r²SCAN puts the filled 5f levels of neptunium too high and the empty ones too low, so the real gap may be much wider than r²SCAN's.", "With spin–orbit coupling a gap in r²SCAN+rVV10 is usually too narrow, so it needn't be nearer the real one than the gap without.", "r²SCAN+rVV10 can choose the wrong magnetic order, or give one to a crystal that really has none."], "caution": "Some of these results are doubtful; see the notes after them.", "values": {"refractive_index_at_long_wavelengths": 2.26, "electronic_permittivity": 5.12, "refractive_index_at_589_nm": 2.46, "refractive_index_at_589_nm_by_polarisation": {"across c": 2.53, "along c": 2.33}, "birefringence_at_long_wavelengths": 0.123, "birefringence_at_589_nm": 0.237, "abbe_number": null, "onset_of_direct_absorption_at_1_per_μm_eV": 1.9, "onset_above_band_gap_eV": 0.15, "onset_of_direct_absorption_at_10_per_μm_eV": 3.83, "direct_absorption_at_589_nm_per_μm": 2.1, "efficiency_of_an_ideal_solar_cell_0.5_μm_thick_by_direct_absorption_percent": 22.3}, "structure": {"cell": {"a": 8.494, "c": 24.954}, "sites": [["Cs", "3a", 0, 0, 0], ["Cs", "9e", 0.5, 0, 0], ["Y", "9d", 0.5, 0, 0.5], ["Np", "3b", 0, 0, 0.5], ["Se", "6c", 0, 0, 0.2288], ["Se", "18h", 0.1637, 0.8363, 0.1039]], "relaxed_in": "r²SCAN+rVV10", "starting_structure": "a calculated one from the Alexandria database"}, "ground_state": {"method": "r²SCAN+rVV10", "program": "dft", "energy_above_hull_meV_per_atom": 3, "magnetic_order": "ferromagnetic", "kind_of_order_is_decided_in_this_method": false}, "notes_on_the_results": {"notes": ["Every transition is moved up by 0.88 eV, which makes the least direct gap 1.75 eV, as in HSE06. That is also its band gap. The calculated cell is nearly 4 copies of a smaller one, whose bands it folds together, so the least direct gap here may be an indirect gap of that smaller cell.", "The transition across r²SCAN+rVV10's least direct gap, at Γ in this cell's folded zone, is weak: its Kane energy 2|p|²/m is 0.18 eV, as a mean over polarisations (0.26 across c and 0.02 along c). That is summed over the 3 transitions within about 0.03 eV of the lowest. The first transition at that point whose mean Kane energy is 1 eV or more lies 1.91 eV higher.", "Some polarisation reaches 1 per μm at 1.83 eV, and at 2.31 eV all of them do, a spread of 0.48 eV. By axis, it is first reached at 1.86 eV across c and 2.20 eV along c.", "Up to 9 eV, the mean ε₂, smoothed by 0.1 eV, has peaks of 0.90 at 2.6 eV, 0.64 at 3.2 eV, 5.7 at 4.7 eV and 8.0 at 7.5 eV.", "Light of 589 nm lies above the direct gap, so the index there is the real part of a complex one, which we haven't tested and which can change fast with the wavelength. The mean index rises by 0.0045 from 656 to 486 nm, for an Abbe number of 324.8, which doesn't count, since the crystal absorbs at or near those wavelengths.", "Sunlight (AM1.5G) offers 21.0 mA/cm² above the band gap of 1.75 eV, of which a film 500 nm thick on a mirror, with no reflection at its front, absorbs 16.8. With only the radiative loss of a perfect absorber with that gap, a film's efficiency would be 22.3%. That is as uncertain as the absorption near the edge.", "The shift exceeds the gap that it corrects, so the strength of the absorption near the edge is uncertain. Where that absorption is strong, the index is uncertain too, even at long wavelengths. In a magnet one shift for all transitions is crude, and those within an ion's own shell, which colour many such crystals, are missing. Its magnetic order, with its orbitals, has less symmetry than the given structure, and so adds to any difference between polarisations. Domains, or warmth, would average that part out. With Np, spin–orbit coupling could lower the edge by anything from almost nothing to about 1.2 eV, and no value from this spectrum is corrected for that. If p, d or f levels of Np form a band edge, spin–orbit coupling mixes them, which can brighten a weak or forbidden transition, though not one that parity forbids, and can shrink the spread between polarisations. r²SCAN+rVV10 misplaces the f levels of Np, so the transitions from or to them are unreliable.", "The order of its spins splits polarisations that the given structure makes alike, so the spread of the onsets is unsure, and the birefringence may owe something to that order.", "The remaining notes are on the crystal's structure and ground state.", "The magnetic order is undecided, since the lowest states are too close to rank with confidence.", "The gap depends on the order: in r²SCAN+rVV10 and on the same k-points, another state, with opposed spins and no net moment, has a gap that is 0.09 eV wider."]}, "run_times": {"this_property": ["HSE06 single point with band energies (16 atoms, 16 k-points, bands at 3 k-points, spin-polarised): 34 min on 16 vCPUs (Intel Xeon).", "HSE06 single point with band energies (16 atoms, 16 k-points, bands at 3 k-points, spin-polarised): 7.3 min on 32 vCPUs (Intel Xeon).", "PBEsol+U single point, 2 runs (16 atoms, 6 k-points, spin-polarised): 28 s to 1.9 min each on 4 vCPUs (Intel Xeon).", "PBEsol+U search for the lowest filling of the orbitals (16 atoms, 6 k-points, spin-polarised, light settings): 67 s on 4 vCPUs (Intel Xeon).", "r²SCAN+rVV10 single point with independent-particle optics, 2 runs (16 atoms, 84 k-points, spin-polarised): 72 s (1 k-point for the optics, 54 empty bands) and 32 min (117 empty bands, k·p interpolation between the k-points) on 16 vCPUs.", "Together these used 22 vCPU-hours."]}}